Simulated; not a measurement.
{"formula": "BaGaAlTe4", "space_group": "P4/nbm", "property": "point defect", "of": {"defect": "F on Te's site"}, "method": {"name": "HSE06 supercell at one k-point, with the atoms held where r²SCAN+rVV10 left them after a search in PBEsol, and corrected for its size", "program": "VASP 6.6.1, with our DFT code for the band gap and the permittivities, and pydefect 0.10.1 for the correction"}, "notes": ["Charges from +1 to −1 were calculated, in a supercell of 56 atoms whose images lie 13.4 Å apart. There, at one mean-value k-point, away from Γ, VASP relaxed eleven defect structures with PBEsol, and then, with r²SCAN+rVV10, the best at each charge that the defect held. A relaxation stops, often at its first step in the second functional, once it is predicted to gain under 4 meV more in the first or 8 meV in the second, and that gain is counted. One that runs out of steps may have up to 50 meV left. The size correction (after Kumagai and Oba) uses a static permittivity of 9.3 to 11.8 by axis.", "Only the nearest neighbours are listed, so longer bonds may be left out.", "The remaining notes are on the crystal's structure and ground state.", "The gap in r²SCAN+rVV10 is typically 20 to 30% too narrow, by our tests.", "With spin–orbit coupling a gap in r²SCAN+rVV10 is usually too narrow, so it needn't be nearer the real one than the gap without."], "caution": "Some of these results are doubtful; see the notes after them.", "structure": {"origin_choice": 2, "cell": {"a": 8.511, "c": 6.724}, "sites": [["Ba", "2a", 0.25, 0.25, 0], ["Ga", "2c", 0.75, 0.25, 0], ["Al", "2d", 0.75, 0.25, 0.5], ["Te", "8m", 0.0812, 0.9188, 0.2525]], "relaxed_in": "r²SCAN+rVV10", "starting_structure": "a calculated one, made by putting other elements into a structure from the Materials Project or the Crystallography Open Database and relaxing it with the learned potential PET-OMat"}, "values": {"host_band_gap_eV": 1.67}, "ground_state": {"method": "r²SCAN+rVV10", "program": "our DFT code", "energy_above_hull_meV_per_atom": 0, "magnetic_order": "none"}, "notes_on_the_results": {"notes": ["VASP then ran HSE06 on four of the defect's structures and on the perfect cell, with the atoms held. Those are the states that were stable in r²SCAN or might become so, and the hybrid hasn't tested any other charge. The valence-band top is the perfect cell's highest level, moved by r²SCAN's step from its k-point to the true top, and the gap of 1.7 eV is HSE06's by our DFT code. These values leave out spin–orbit coupling, which narrows the ground state's gap by 0.25 eV.", "As the Fermi level rises through the gap, the defect's charge seems to go from +1 to −1. (+1/−1) isn't settled: at a charge of 0, the study in r²SCAN, with self-interaction taken out, traps its electron, and the hybrid binds it less than that study does, and by under 0.6 eV if at all, on a structure from that study. Whatever that state's energy, the charges +1 and −1 cross 1.46 eV above the valence-band top and 0.21 eV below the conduction-band bottom, so the donor level is at least that deep. The charge of −1 may not be stable at all, since the state at a charge of 0 may lie lower.", "Counting from the valence-band top, the study from r²SCAN+rVV10's energies, in the same gap, has (+1/0) at 1.20 eV; (0/−1) unsettled at 1.47 eV. That study's energy at a charge of 0 isn't plain r²SCAN's, whose self-interaction tends to spread a carrier. The trapped electron's energy is taken from its orbital, as calculated in the same structure without that carrier. Not all of that study's levels are settled.", "At a charge of +1, it has 1 Al at 1.76 Å and 1 Ga at 2.29 Å, where Te had 1 Al at 2.63 Å, 1 Ga at 2.65 Å and 2 Ba at 3.59 Å (of which 2 Ba are now 4.15 Å away), and lies 1.1 Å off the site. At a charge of −1, it has 1 Al at 1.69 Å and 1 Ga at 2.84 Å, where Te had 1 Al at 2.63 Å, 1 Ga at 2.65 Å and 2 Ba at 3.59 Å (of which 2 Ba are now 4.27 to 4.34 Å away), and lies 1.1 Å off the site.", "With self-interaction taken out, the study in r²SCAN traps an electron 0.46 eV from the conduction-band bottom, at a charge of 0. Methods can differ by half an eV or more on such a carrier, even on one structure.", "These further numbers aren't settled. A state at a charge of 0 isn't counted, since a carrier is bound less than in r²SCAN with its self-interaction taken out. If it is counted, then by HSE06's own states, at +1, 0 and −1, the metastable (+1/0) lies 0.19 eV below the conduction-band bottom."], "on_the_method": {"known_error": "Twenty donors' levels were 0.13 eV from measured ones on average, but the eight deeper than 0.1 eV were 0.3 off and the worst 1.2."}}, "run_times": {"this_property": ["Our DFT code, r²SCAN single point, 2 runs (14 atoms): 13 s (24 k-points) and 21 s (72 k-points) on 4 vCPUs (AMD EPYC).", "Our DFT code, r²SCAN single point with band energies (14 atoms, 24 k-points, bands at 34 k-points): 16 s on 16 vCPUs (AMD EPYC).", "Our DFT code, r²SCAN single point with band energies, 2 runs (14 atoms, 24 k-points): 19 s (bands at 11 k-points) and 19 s (bands at 8 k-points) on 4 vCPUs (AMD EPYC).", "Our DFT code, HSE06 single point with band energies (14 atoms, 36 k-points, bands at 1 k-point): 3.0 min on 16 vCPUs (AMD EPYC).", "Our DFT code, r²SCAN single point with band energies (14 atoms, 54 k-points, bands at 4 k-points): 16 s on 4 vCPUs (AMD EPYC).", "Our DFT code, r²SCAN DFPT Γ-point phonons, permittivity and Born charges with their ground state (14 atoms, 54 k-points, further k-points of its own for the field's response): 78 s on 16 vCPUs (AMD EPYC).", "pydefect, finite-size charge corrections, 15 runs: 2 to 3 s each on 4 vCPUs (AMD EPYC), summing to 38 s.", "Its runs, timed or not, include those on the perfect crystal, and the semilocal search for the defect's structures."]}}